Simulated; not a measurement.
{"formula": "CsNaAg2I4", "space_group": "I222", "property": "electric field gradients and quadrupole couplings", "method": {"name": "r²SCAN+rVV10", "program": "dft", "known_error": "In our tests on 74 crystals, 83 quadrupole couplings of various elements lay typically 10% from the measured ones, and within 25% four times in five, though small ones can be far off."}, "notes": ["The gradients are for atoms at rest. Vzz is the tensor's principal value of largest size. A coupling is the size of eQVzz/h, for the isotope's tabulated quadrupole moment Q (Stone, IAEA, INDC(NDS)-0833, 2021).", "Spin–orbit coupling is left out, which can move the gradients at and beside I. In our tests it moved some heavy elements' by next to nothing, and Bi's in Bi₂Se₃ by over half.", "The remaining notes are on the crystal's structure and ground state.", "r²SCAN+rVV10 puts Cu's and Ag's filled d levels too high, so such a compound's gap is typically 1 to 2 eV too narrow, and can close."], "structure": {"cell": {"a": 7.938, "b": 8.772, "c": 9.18}, "sites": [["Cs", "2a", 0, 0, 0], ["Na", "2c", 0, 0, 0.5], ["Ag", "4j", 0, 0.5, 0.1582], ["I", "8k", 0.2407, 0.1919, 0.3175]], "relaxed_in": "r²SCAN+rVV10", "starting_structure": "a calculated one from the Alexandria database"}, "values": {"sites": {"Cs": {"Vzz_1e21_V_per_m2": 1.28, "asymmetry": 0.6, "isotope": "133Cs", "quadrupole_coupling_size_MHz": 0.106, "highest_NQR_line_MHz": 0.022}, "Na": {"Vzz_1e21_V_per_m2": -0.23, "asymmetry": 0.31, "isotope": "23Na", "quadrupole_coupling_size_MHz": 0.567, "highest_NQR_line_MHz": 0.288}, "Ag": {"Vzz_1e21_V_per_m2": -15.3, "asymmetry": 0.07}, "I": {"Vzz_1e21_V_per_m2": 32.3, "asymmetry": 0.19, "Vzz_axis": "towards a neighbouring Ag", "isotope": "127I", "quadrupole_coupling_size_MHz": 537, "highest_NQR_line_MHz": 160}}}, "ground_state": {"method": "r²SCAN+rVV10", "program": "dft", "energy_above_hull_meV_per_atom": 68, "magnetic_order": "none"}, "notes_on_the_results": {"notes": ["By Löwdin's projections, I's p orbital along the axis of Vzz holds 1.71 electrons, and the two across it 1.88 each on average. These counts move charge from anions to cations, so they compare only between sites with like neighbours, and to about 0.03 electron. In our tests an imbalance of under 0.2 electron followed the gradient poorly."]}, "run_times": {"this_property": ["r²SCAN+rVV10 single point with electric field gradients (8 atoms, 5×5×5 k-mesh): 44 s on 4 vCPUs (Intel Xeon).", "r²SCAN+rVV10 single point (8 atoms, 5×5×5 k-mesh): 56 s on 4 vCPUs (Intel Xeon).", "Together these used 6.7 vCPU-minutes."]}}